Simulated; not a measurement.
{"formula": "Ba3Pd2Sn2", "space_group": "Pbcm", "property": "orbital make-up of the electronic states", "method": {"name": "r²SCAN, with Löwdin's projections of the states", "program": "our DFT code", "known_error": "In our tests on 61 crystals, our DFT code and VASP agreed within 0.05 eV on a centre and 1 point on a share nine times in ten, but another choice of orbitals often changes a share by 10 to 60% of itself, and typically moves a centre by 0.1 eV, or by 0.3 for an early metal's d and 0.7 for a metal's p."}, "notes": ["Our DFT code projects the states on free atoms' orbitals, made orthogonal by Löwdin's method, and our own script averages over energy, so counts and shares are approximate.", "A shell's centre is the mean energy of the middle 80% of its filled states, over all its element's atoms, and its marks are the means around their 10% and 90% points. Its count includes its share of the bonds, so a formally empty shell has one too.", "Energies are from the Fermi level, and states are counted down to −12 eV, or −17 for Ba 5p, Sn 5s and Sn 5p. A shell may have gaps between its marks, so its centre is a mean and needn't be a level. Weight in a distant band can pull a mark far out, and the centre too.", "Densities of states are of both spins, and are converged to about 5%, except beside narrow peaks and in dips. Those at the Fermi level are averaged over about 0.1 eV, so beside a steep edge they take in its tail.", "The rest of the states lies in shells that aren't named, such as most elements' outer s, or in no orbital, as between the atoms. Most metals' empty p shells aren't projected on, so their neighbours' counts and shares take in part of that weight.", "The empty d shell of Ba is projected on for the shares, and not for the counts.", "The d shell of Ba is wide enough to take in part of the neighbours' states, so its weight at the Fermi level can be too high.", "These states are calculated without spin–orbit coupling, which would split Ba 5p and Sn 5p."], "structure": {"cell": {"a": 6.472, "b": 9.208, "c": 14.597}, "sites": [["Ba", "4d", 0.1679, 0.2426, 0.25], ["Ba", "8e", 0.3524, 0.6051, 0.5962], ["Pd", "8e", 0.1068, 0.532, 0.0859], ["Sn", "4c", 0.1272, 0.25, 0], ["Sn", "4d", 0.3158, 0.5963, 0.25]], "relaxed_in": "r²SCAN", "starting_structure": "a calculated one from the Alexandria database"}, "values": {"filled_shells": {"Ba 5p": {"electrons_per_atom": 6.0, "centre_eV": -13.89, "lower_mark_eV": -14.3, "upper_mark_eV": -13.6}, "Pd 4d": {"electrons_per_atom": 9.5, "centre_eV": -2.75, "lower_mark_eV": -3.5, "upper_mark_eV": -2.0}, "Sn 5s": {"electrons_per_atom": 1.6, "centre_eV": -7.01, "lower_mark_eV": -7.6, "upper_mark_eV": -4.0}, "Sn 5p": {"electrons_per_atom": 3.7, "centre_eV": -1.56, "lower_mark_eV": -4.0, "upper_mark_eV": -0.3}}, "states_at_the_fermi_level_per_eV_per_atom": 0.41, "mean_states_per_eV_per_atom_in_ranges_from_the_fermi_level": {"−1.5 to 0 eV": 0.65, "−0.3 to 0 eV": 0.6, "0 to 0.3 eV": 0.48, "0 to 1.5 eV": 0.56}, "shares_at_the_fermi_level_percent": {"Sn 5p": 43, "Ba 5d": 33, "Pd 4d": 15, "Sn 5s": 1, "the rest": 8}, "states_at_the_fermi_level_per_eV_per_atom_of_its_element": {"Ba 5d": 0.31, "Pd 4d": 0.22, "Sn 5s": 0.018, "Sn 5p": 0.62}}, "ground_state": {"method": "r²SCAN", "program": "our DFT code", "energy_above_hull_meV_per_atom": 20, "magnetic_order": "none"}, "notes_on_the_results": {"notes": ["Within 1.5 eV of the Fermi level the density of states, per eV and atom and averaged over about 0.1 eV, is highest (0.98) at +1.35 eV. Within 1.5 eV of the Fermi level it is lowest (0.25) at +0.65 eV."]}, "run_times": {"this_property": ["Our DFT code, r²SCAN single point with density of states, 2 runs (28 atoms, 72 k-points, 350-point k-mesh for the density of states): 4.2 to 4.9 min each on 16 vCPUs (Intel Xeon).", "Of these, the runs added for the analysis of the shells (methods run: r²SCAN) used 78 vCPU-minutes.", "Of these, the runs added for the analysis of the Fermi level (methods run: r²SCAN) used 67 vCPU-minutes.", "A calculation may also rest on runs that weren't added for it."]}}